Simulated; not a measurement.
{"film": "organosilicate glass (SiCOH) with one methyl group to three Si", "guest": "Sb", "method": "Plane-wave PAW DFT in our DFT code, at Γ, in fixed periodic cells with one added atom of the guest. Many starts were proposed by a learned potential, and r²SCAN found every structure here, with a cutoff of 330 eV, coarse grids and a held total spin. Energies are single points at those structures, with a free spin and the program's search for lower electronic states, in r²SCAN, r²SCAN+rVV10 and PBEsol at 570 eV, and in HSE06 and DD-PBE0 at 510 eV. (The cutoffs are smooth, and the program's warnings quote their upper ends, 10% higher.) Another method may prefer another site, spin or path than r²SCAN's. DD-PBE0 is PBE0 with 1/ε∞ of exact exchange, here 0.48. A full shell with a wide gap was tested for a magnetic state only in r²SCAN. There is no spin–orbit coupling, and no thermal or zero-point term. A cell's highest filled and lowest empty Kohn–Sham levels are given where they lie at the guest, shifted for its images, which can put them outside the gap.", "cells": "The film is modelled by 5 periodic cells, with no surface, which were chosen from 12 for a low energy and a wide gap. Each was built from chosen groups, with no dangling bond, by Wooten, Winer and Weaire's bond switching on our own rough springs, at a chosen 1.72 g/cm³, so its chemistry is assumed, and a deposited film has more defects. The learned potential PET-MAD-S 1.6 then relaxed each, with or without a brief anneal, and kept whichever of 60 or more local disturbances lowered it, and r²SCAN+rVV10 relaxed it to zero stress. This record uses 3 of them.", "check_against_measurements": "We found no measured energy of solution or charge level to check these against. Ten ions' bonds in silica, two silicate glasses and As₂Se₃ were a mean of 3.7% from those in X-ray absorption, and mostly too long, which missed our mark of 3%. The measured ions have compensating charges nearby, which these lack, and six are in a glass of another composition.", "known_errors": "Cells scatter by a median 0.14 eV, and in 10 trials another seed's first search moved the stablest energy by a mean of 0.15 eV (each about 6% of a typical one), and at worst by 0.65 eV. In cells four times as large, 9 energies at charge +1 moved by a mean of 0.02 eV (about 1%), 16 at +2 by 0.10 eV (2%), and 10 at higher charges by 0.25 eV (5%), and at worst by 0.53 eV. About a tenth of charged sites have a potential that is centred away from the guest, and can be further off. VASP's r²SCAN, at the same structures, differed from 21 energies of solution by a mean of 0.04 eV (1.5%). A search twice as hard found a site over 0.1 eV lower for 16 of 81 charges, and ended that much higher for 3. Real films have rarer and deeper sites, and other defects, than a few small cells do, and their density may differ.", "film_alone": {"atoms_in_a_cell": {"Si": 30, "C": 10, "O": 55, "H": 30}, "density_g_per_cm3": 1.79, "r²SCAN_permittivity_at_Γ_as_a_median_of_three_cells": {"static": 3.27, "optical": 2.07}, "gap_at_Γ_eV": {"r²SCAN": 6.36, "r²SCAN+rVV10": 6.22, "PBEsol": 5.68, "HSE06": 7.25, "DD-PBE0": 10.12}}, "definitions": "An energy of solution is that of moving one atom from its own crystal (rhombohedral Sb, relaxed in each semilocal method on a dense mesh), or from the vacuum, to the lowest site found in a cell. Any electrons go to or from the middle of that method's gap. A real contact sets another Fermi level, and each eV higher adds the charge × 1 eV, so a negative energy needn't mean that the metal dissolves. A charge is the whole cell's, and needn't be the guest's oxidation state. Its images are corrected by Kumagai and Oba's scheme. Charges from −1 to +2 were tried. A learned potential relaxed over 100 starts in a cell, in its voids and its bonds, and at each charge r²SCAN relaxed the lowest few and some others. The guest replaces no atom, so a slow reaction with the film could end lower. A charge has values only if r²SCAN leaves no loose electron, hole or spin in the film in at least half of the cells, though the film's own bonds may take up or give a pair of electrons. A level under 0 or over the gap lies in a band. Two of the film's atoms count as bonded up to 0.33 Å over their covalent radii's sum, unless both are Si, Ge, B or P and they share two or more N, O or C neighbours. A bond is listed as broken or made only if their distance also changes by over 0.5 Å, and a metal's contacts with metals, Si or Ge aren't listed.", "stablest_charge_at_mid-gap": {"r²SCAN": "0", "r²SCAN+rVV10": "0", "PBEsol": "0", "HSE06": "0", "DD-PBE0": "0"}, "its_mean_energy_of_solution_eV": {"from_its_crystal": {"r²SCAN": 2.06, "r²SCAN+rVV10": 1.99, "PBEsol": 2.31}, "from_the_free_atom": {"r²SCAN": -0.48, "r²SCAN+rVV10": -0.8, "PBEsol": -0.79, "HSE06": -0.3, "DD-PBE0": -0.16}}, "references'_moments_μB": {"the_free_atom": 3.0}, "mean_charge_levels_over_the_valence_edge_eV": {"r²SCAN": {"+2/+1": 0.56, "+1/0": 2.42, "0/−1": 4.87}, "r²SCAN+rVV10": {"+2/+1": 0.59, "+1/0": 2.45, "0/−1": 4.84}, "PBEsol": {"+2/+1": 0.31, "+1/0": 2.38, "0/−1": 4.35}, "HSE06": {"+2/+1": 1.25, "+1/0": 3.15, "0/−1": 5.61}, "DD-PBE0": {"+2/+1": 2.96, "+1/0": 4.85, "0/−1": 7.45}}, "methods_agree_on": {"the_stablest_charge": true, "the_sign_from_its_crystal": true, "the_sign_from_the_free_atom": true}, "by_charge": {"−1": {"mean_from_its_crystal_eV": {"r²SCAN": 3.74, "r²SCAN+rVV10": 3.72, "PBEsol": 3.81}, "mean_from_the_free_atom_eV": {"r²SCAN": 1.2, "r²SCAN+rVV10": 0.93, "PBEsol": 0.71, "HSE06": 1.68, "DD-PBE0": 2.23}, "r²SCAN_lowest_sites": {"cell 1": {"from_its_crystal_eV": 3.71, "charge_correction_in_that_eV": 0.54, "film's_bonds_changed": {"broken": {"Si–C": 1}}, "neighbours_Å": "C 2.23, Si 2.48", "guest's_Bader_charge_e": -0.1, "cell's_moment_μB": 0, "highest_filled_level": {"over_the_film's_valence_edge_eV": 5.58, "share_on_the_guest": 0.63}, "atoms_within_3.6_Å_of_the_guest_xyz": "C -1.22 -1.83 -0.34; Si -0.99 0.93 -2.07; H -1.41 -2.28 0.64; H 1.32 2.41 -0.37; H -2.17 -1.58 -0.79; H -0.70 -2.55 -0.97; H 3.25 0.30 0.32; H 0.40 -0.28 3.27; O -0.88 -0.13 -3.33; H 0.70 -1.95 2.83; O -2.65 1.20 -2.04"}, "cell 2": {"from_its_crystal_eV": 3.8, "charge_correction_in_that_eV": 0.53, "film's_bonds_changed": {"broken": {"Si–C": 1}}, "neighbours_Å": "C 2.21, Si 2.50", "guest's_Bader_charge_e": -0.12, "cell's_moment_μB": 0, "highest_filled_level": {"over_the_film's_valence_edge_eV": 5.66, "share_on_the_guest": 0.59}, "atoms_within_3.6_Å_of_the_guest_xyz": "C -1.78 1.29 0.18; Si 1.51 1.97 0.28; H -2.65 0.64 0.09; H -1.82 2.03 -0.61; H -1.81 1.80 1.14; H -0.91 -0.52 -2.93; H 1.61 -1.39 -2.31; H 1.41 -0.79 2.85; O 0.65 3.38 0.43; O 2.50 1.96 1.63; O 2.58 2.31 -0.94"}, "cell 3": {"from_its_crystal_eV": 3.72, "charge_correction_in_that_eV": 0.51, "film's_bonds_changed": {"broken": {"Si–C": 1}}, "neighbours_Å": "C 2.22, Si 2.46", "guest's_Bader_charge_e": -0.1, "cell's_moment_μB": 0, "highest_filled_level": {"over_the_film's_valence_edge_eV": 5.53, "share_on_the_guest": 0.59}, "atoms_within_3.6_Å_of_the_guest_xyz": "C 0.94 -0.11 -2.00; Si -0.72 2.34 -0.33; H 1.11 -1.16 -2.22; H 0.27 0.30 -2.76; H 1.89 0.42 -2.04; H -0.34 -2.50 1.49; H 1.79 0.98 2.20; H -1.31 -2.39 -1.40; O -1.05 2.63 -1.95; O -2.13 2.73 0.48"}}}, "0": {"mean_from_its_crystal_eV": {"r²SCAN": 2.06, "r²SCAN+rVV10": 1.99, "PBEsol": 2.31}, "mean_from_the_free_atom_eV": {"r²SCAN": -0.48, "r²SCAN+rVV10": -0.8, "PBEsol": -0.79, "HSE06": -0.3, "DD-PBE0": -0.16}, "r²SCAN_lowest_sites": {"cell 1": {"from_its_crystal_eV": 2.01, "film's_bonds_changed": {"broken": {"Si–C": 1}}, "neighbours_Å": "C 2.17, Si 2.57", "guest's_Bader_charge_e": 0.38, "cell's_moment_μB": 1.0, "guest's_Hirshfeld_moment_μB": 0.83, "highest_filled_level": {"over_the_film's_valence_edge_eV": 2.38, "share_on_the_guest": 0.74}, "lowest_empty_level": {"over_the_film's_valence_edge_eV": 4.21, "share_on_the_guest": 0.69}, "atoms_within_3.6_Å_of_the_guest_xyz": "C -0.22 -0.25 -2.15; Si 2.35 0.99 -0.30; H -1.25 -0.54 -2.35; H 0.47 -1.02 -2.48; H 0.02 0.67 -2.67; H 1.46 0.21 2.77; O 3.02 0.26 -1.59; H -0.14 0.29 3.50; O 3.31 0.79 1.01; O 2.37 2.60 -0.58"}, "cell 2": {"from_its_crystal_eV": 2.06, "film's_bonds_changed": {"broken": {"Si–C": 1}}, "neighbours_Å": "C 2.17, Si 2.56", "guest's_Bader_charge_e": 0.35, "cell's_moment_μB": 1.0, "guest's_Hirshfeld_moment_μB": 0.83, "highest_filled_level": {"over_the_film's_valence_edge_eV": 2.52, "share_on_the_guest": 0.75}, "lowest_empty_level": {"over_the_film's_valence_edge_eV": 4.36, "share_on_the_guest": 0.71}, "atoms_within_3.6_Å_of_the_guest_xyz": "C 2.08 0.04 -0.61; Si 0.46 1.03 2.30; H 2.18 -0.55 -1.52; H 2.37 1.07 -0.79; H 2.71 -0.38 0.17; H -2.38 0.10 -2.33; O 0.40 -0.15 3.43; O -0.67 2.15 2.64; O 1.92 1.75 2.39"}, "cell 3": {"from_its_crystal_eV": 2.1, "film's_bonds_changed": {"broken": {"Si–C": 1}}, "neighbours_Å": "C 2.17, Si 2.57", "guest's_Bader_charge_e": 0.38, "cell's_moment_μB": 1.0, "guest's_Hirshfeld_moment_μB": 0.79, "highest_filled_level": {"over_the_film's_valence_edge_eV": 2.56, "share_on_the_guest": 0.69}, "lowest_empty_level": {"over_the_film's_valence_edge_eV": 4.34, "share_on_the_guest": 0.65}, "atoms_within_3.6_Å_of_the_guest_xyz": "C 1.44 1.55 0.45; Si 0.43 0.27 -2.52; H 1.16 2.46 -0.08; H 2.43 1.23 0.10; H 1.48 1.74 1.51; H -1.38 2.89 0.05; H -0.17 -2.71 -1.93; O -0.91 -0.20 -3.33; O 0.72 1.83 -2.93; O 1.67 -0.62 -3.09; H -3.21 -1.61 0.01"}}}, "+1": {"mean_from_its_crystal_eV": {"r²SCAN": 2.82, "r²SCAN+rVV10": 2.65, "PBEsol": 2.77}, "mean_from_the_free_atom_eV": {"r²SCAN": 0.28, "r²SCAN+rVV10": -0.14, "PBEsol": -0.33, "HSE06": 0.17, "DD-PBE0": 0.05}, "r²SCAN_lowest_sites": {"cell 1": {"from_its_crystal_eV": 2.71, "charge_correction_in_that_eV": 0.43, "film's_bonds_changed": {"broken": {"Si–C": 1}}, "neighbours_Å": "C 2.15, O 2.29, Si 2.59", "guest's_Bader_charge_e": 0.92, "cell's_moment_μB": 0, "highest_filled_level": {"over_the_film's_valence_edge_eV": -0.1, "share_on_the_guest": 0.47}, "lowest_empty_level": {"over_the_film's_valence_edge_eV": 3.15, "share_on_the_guest": 0.53}, "atoms_within_3.6_Å_of_the_guest_xyz": "C 2.11 0.03 0.43; O -0.11 -2.27 0.21; Si -0.52 -0.13 2.54; H 2.30 0.91 1.05; H 2.36 -0.87 1.00; H 2.66 0.06 -0.50; H -1.97 2.17 0.30; O -0.22 2.76 -1.58; Si 0.30 -2.92 -1.30; O 1.64 -2.16 -1.77; O -0.69 -1.76 2.67; O 0.64 3.12 0.84; O 0.83 0.31 3.30; Si -0.12 -2.99 1.76"}, "cell 2": {"from_its_crystal_eV": 2.85, "charge_correction_in_that_eV": 0.43, "film's_bonds_changed": {"broken": {"Si–C": 1}}, "neighbours_Å": "C 2.14, O 2.28, Si 2.59", "guest's_Bader_charge_e": 0.91, "cell's_moment_μB": 0, "highest_filled_level": {"over_the_film's_valence_edge_eV": 0.03, "share_on_the_guest": 0.46}, "lowest_empty_level": {"over_the_film's_valence_edge_eV": 3.1, "share_on_the_guest": 0.54}, "atoms_within_3.6_Å_of_the_guest_xyz": "C 1.63 -0.71 -1.18; O 0.55 2.21 -0.21; Si -1.61 -0.13 -2.03; H 1.44 -1.78 -1.28; H 2.56 -0.55 -0.65; H 1.67 -0.26 -2.17; O -0.46 2.07 2.12; H 1.24 -2.74 0.96; Si 0.48 3.04 1.27; O -0.72 -0.64 -3.28; O -2.73 -1.22 -1.66; H -0.10 -2.71 2.12; Si 1.18 2.86 -1.64; O -2.37 1.26 -2.31; O -1.49 -3.21 -0.59"}, "cell 3": {"from_its_crystal_eV": 2.9, "charge_correction_in_that_eV": 0.45, "film's_bonds_changed": {"broken": {"C–H": 1}}, "neighbours_Å": "H 1.70, C 2.15, O 2.25", "guest's_Bader_charge_e": 1.42, "cell's_moment_μB": 0, "highest_filled_level": {"over_the_film's_valence_edge_eV": -0.38, "share_on_the_guest": 0.4}, "lowest_empty_level": {"over_the_film's_valence_edge_eV": 3.54, "share_on_the_guest": 0.5}, "atoms_within_3.6_Å_of_the_guest_xyz": "H -1.33 0.58 -0.88; C 0.18 1.69 1.30; O -1.63 -0.98 1.20; H 0.78 2.39 0.72; H 0.83 1.35 2.11; O 0.98 2.19 -1.60; O -0.20 -2.11 -2.42; O 0.98 0.10 -3.07; O -0.40 -3.21 0.74; H 2.01 -2.40 -1.10; Si -3.03 -0.06 1.50; Si 1.97 1.22 -2.48; O -2.61 1.46 1.61; Si -1.36 2.45 1.99; O 3.06 0.57 -1.51; Si -1.61 -2.63 1.61"}}}, "+2": {"mean_from_its_crystal_eV": {"r²SCAN": 5.44, "r²SCAN+rVV10": 5.18, "PBEsol": 5.3}, "mean_from_the_free_atom_eV": {"r²SCAN": 2.9, "r²SCAN+rVV10": 2.39, "PBEsol": 2.2, "HSE06": 2.55, "DD-PBE0": 2.15}, "r²SCAN_lowest_sites": {"cell 1": {"from_its_crystal_eV": 5.53, "charge_correction_in_that_eV": 1.78, "film's_bonds_changed": "none", "neighbours_Å": "O 2.14, O 2.16", "guest's_Bader_charge_e": 1.45, "cell's_moment_μB": 1.0, "guest's_Hirshfeld_moment_μB": 0.73, "highest_filled_level": {"over_the_film's_valence_edge_eV": -0.79, "share_on_the_guest": 0.63}, "lowest_empty_level": {"over_the_film's_valence_edge_eV": 1.02, "share_on_the_guest": 0.64}, "atoms_within_3.6_Å_of_the_guest_xyz": "O 2.01 -0.63 -0.40; O -0.53 0.99 -1.84; O 0.19 -1.30 -2.52; O 1.30 -0.45 2.51; O 2.07 1.77 -0.95; Si 3.08 0.69 -0.34; H -1.68 -2.27 1.47; Si -0.55 -0.05 -3.20; H -1.76 2.73 0.48; Si 2.37 -2.31 -0.28; O 0.24 1.92 2.71; H -3.25 0.14 0.99; Si -1.03 2.66 -1.88; O 1.20 -3.08 -1.04; Si 0.33 0.48 3.46; O -1.11 -0.26 3.39"}, "cell 2": {"from_its_crystal_eV": 5.04, "charge_correction_in_that_eV": 1.59, "film's_bonds_changed": {"broken": {"Si–C": 1}, "made": {"Si–O": 1}}, "neighbours_Å": "C 2.14, O 2.34, O 2.60", "guest's_Bader_charge_e": 1.11, "cell's_moment_μB": 1.0, "guest's_Hirshfeld_moment_μB": 0.79, "highest_filled_level": {"over_the_film's_valence_edge_eV": 0.17, "share_on_the_guest": 0.7}, "lowest_empty_level": {"over_the_film's_valence_edge_eV": 2.05, "share_on_the_guest": 0.68}, "atoms_within_3.6_Å_of_the_guest_xyz": "C 0.60 -1.87 -0.85; O 0.11 1.03 -2.10; O 0.68 -1.05 2.28; H 0.18 -1.94 -1.85; H 0.21 -2.68 -0.24; H 1.69 -1.94 -0.89; O -1.83 -0.54 2.56; Si 1.57 1.88 -2.06; O 2.67 0.79 -1.65; Si -1.41 1.36 -2.75; O -2.25 2.11 -1.59; Si -0.66 -1.46 3.11; O 1.39 3.09 -1.01"}, "cell 3": {"from_its_crystal_eV": 5.73, "charge_correction_in_that_eV": 1.88, "film's_bonds_changed": "none", "neighbours_Å": "O 2.22, O 2.25, O 2.29", "guest's_Bader_charge_e": 1.45, "cell's_moment_μB": 1.0, "guest's_Hirshfeld_moment_μB": 0.8, "highest_filled_level": {"over_the_film's_valence_edge_eV": -0.95, "share_on_the_guest": 0.69}, "lowest_empty_level": {"over_the_film's_valence_edge_eV": 0.92, "share_on_the_guest": 0.7}, "atoms_within_3.6_Å_of_the_guest_xyz": "O 0.34 -2.10 0.62; O -2.11 -0.36 0.69; O 1.77 -1.06 -0.98; Si 1.95 -2.30 0.14; H -0.38 2.54 -1.72; O -2.45 -0.38 -1.89; H 2.35 1.93 -1.13; H -0.10 -2.40 -2.19; H -1.32 2.96 -0.26; Si -3.23 0.03 -0.55; H 0.44 3.24 -0.29; C -0.47 3.25 -0.89; O -1.21 -1.84 2.61; Si -2.52 -0.99 2.22; Si -0.43 -3.01 1.84; Si 3.10 -0.31 -1.78"}}}}, "run_times": ["the guest's starting places, by geometry alone, 3 runs: 28 to 35 s each on 4 vCPUs (Intel Xeon).", "relaxations with a learned potential, and not DFT, 24 runs (126 atoms): 4 to 41 s each on one shared H100.", "relaxations at each charge, in r²SCAN at the searches' cutoff, in our DFT code, 3 runs (126 atoms): 3,445 to 4,542 s each on 8 vCPUs (AMD EPYC, Intel Xeon).", "single points in r²SCAN, then r²SCAN+rVV10, then PBEsol, with the search for lower states, in our DFT code, 15 runs (125 to 126 atoms): 50 to 548 s each on 8 vCPUs (AMD EPYC, AMD EPYC 9755, Intel Xeon).", "single points in HSE06, then DD-PBE0, with the search for lower states, in our DFT code, 3 runs (125 atoms): 14 to 23 s each on one H200.", "single points in HSE06, then DD-PBE0, with the search for lower states, in our DFT code, 8 runs (126 atoms): 23 to 38 s each on one H100.", "relaxations of the film with the guest taken out, in r²SCAN at the searches' cutoff, in our DFT code, 3 runs (125 atoms): 486 to 1,084 s each on 4 vCPUs (AMD EPYC 9755, Intel Xeon).", "single points in HSE06, then DD-PBE0, with the search for lower states, in our DFT code, 4 runs (126 atoms): 392 to 580 s each on 16 vCPUs (AMD EPYC).", "the free atom in r²SCAN, in our DFT code (1 atoms): 38 s on 8 vCPUs (AMD EPYC).", "the free atom in r²SCAN+rVV10, in our DFT code (1 atoms): 64 s on 8 vCPUs (AMD EPYC).", "the free atom in PBEsol, in our DFT code (1 atoms): 25 s on 8 vCPUs (AMD EPYC).", "the free atom in HSE06, in our DFT code (1 atoms): 30 s on 8 vCPUs (AMD EPYC).", "the free atom in DD-PBE0, in our DFT code (1 atoms): 46 s on 8 vCPUs (AMD EPYC).", "the guest's own crystal, relaxed in r²SCAN, in our DFT code (2 atoms): 23 s on 8 vCPUs (AMD EPYC).", "the guest's own crystal, relaxed in r²SCAN+rVV10, in our DFT code (2 atoms): 21 s on 8 vCPUs (AMD EPYC).", "the guest's own crystal, relaxed in PBEsol, in our DFT code (2 atoms): 15 s on 8 vCPUs (AMD EPYC)."]}